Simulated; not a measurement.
{"formula": "CuTeCl6", "space_group": "C2", "property": "relaxed structure and formation energy", "method": {"name": "r²SCAN+rVV10", "program": "dft", "known_error": "On crystals of molecules or chains in our tests, it missed measured formation enthalpies by 0.07 eV per atom and volumes by 3% on average. Its competing phases and elements may have used any of our builds. Put on one zero, their energies agreed within 0.13 meV per atom in nine of ten, but about one magnetic run in fifty ended in another state."}, "notes": ["The values with spin–orbit coupling rest on a further run, with no atom moved and the spins started along c. All the others leave it out.", "The hull is built from a list of measured and predicted phases of these elements, in the same method. Most of those were relaxed by a learned potential and then loosely by DFT, which in a few left the potential's cell as it was.", "In our tests the cohesive energies of 22 transition metals missed by 0.4 eV per atom on average, and a compound carries its elements' errors in proportion.", "A label such as Cl1 counts that element's sites, in the structure's order.", "Through its 4 Cl, Cu shares edges with 2 Te. Through its 6 Cl, Te shares edges with 2 Cu.", "The formation energy is relative to fcc Cu, trigonal Te and Cl₂ molecules.", "Our list of phases has no other structure of this formula, so none was compared.", "r²SCAN binds monovalent Cu in halides too weakly against divalent Cu and the metal, by 0.3 to 0.5 eV for each Cu atom in our tests against measurement. So it makes the real CuCl, CuBr and CuI unstable, and halides with less Cu too stable.", "Its gap is called direct or indirect in the zone of the magnetic cell, which is twice as large as the crystal's primitive cell and folds its bands.", "Without a U, the gap in r²SCAN+rVV10 of a compound with moments on an open d shell can be several times too narrow.", "r²SCAN+rVV10 can choose the wrong magnetic order, or give one to a crystal that really has none."], "caution": "Some of these results are doubtful; see the notes after them.", "values": {"formation_energy_eV_per_atom": -0.737, "energy_above_hull_meV_per_atom": 67, "cohesive_energy_eV_per_atom": 2.55, "band_gap_eV": 0.81, "gap_is_direct": false, "least_direct_gap_eV": 0.88, "density_g_per_cm3": 3.1, "volume_Å3_per_atom": 27.01, "magnetic_order": "antiferromagnetic", "kind_of_order_is_decided_in_this_method": false, "net_moment_μB_per_formula_unit": 0.0, "formation_energy_with_spin_orbit_eV_per_atom": -0.73, "band_gap_with_spin_orbit_eV": 0.81, "dimensions_of_bonding": 1, "is_polar": true, "nearest_neighbours_Å": {"Cu–Cl": 2.2, "Te–Cl": 2.36}, "neighbours": {"Cu": "4 Cl (2 at 2.20 and 2 at 2.32 Å) [CuCl₄, with angles of 97, 123 and 151°]", "Te": "6 Cl (2 at 2.36, 2 at 2.58 and 2 at 2.81 Å) [TeCl₆ octahedron, uneven bonds, angles 78 to 97°]", "Cl1": "1 Cu at 2.20 Å and 1 Te at 2.81 Å (Cu–Cl–Te 89°)", "Cl2": "1 Te at 2.36 Å", "Cl3": "1 Cu at 2.32 Å and 1 Te at 2.58 Å (Cu–Cl–Te 92°)"}, "lowest_mixture_of_other_formulas": [{"formula": "TeCl4", "space_group": "C2/c", "share_of_atoms": 0.625, "formation_energy_eV_per_atom": -0.803, "structure_is_from": "the Materials Project"}, {"formula": "CuCl2", "space_group": "C2/m", "share_of_atoms": 0.375, "formation_energy_eV_per_atom": -0.804, "structure_is_from": "the Materials Project"}], "energy_above_that_mixture_meV_per_atom": 67}, "structure": {"cell": {"a": 6.202, "b": 10.947, "c": 6.561, "beta": 104.06}, "sites": [["Cu", "2a", 0, 0, 0], ["Te", "2b", 0, 0.8801, 0.5], ["Cl", "4c", 0.2219, 0.0506, 0.798], ["Cl", "4c", 0.2238, 0.73, 0.7095], ["Cl", "4c", 0.2659, 0.8982, 0.2537]], "relaxed_in": "r²SCAN+rVV10", "before_relaxation": {"source": "a calculated one from the Alexandria database", "space_group": "C2", "cell": {"a": 6.797, "b": 12.188, "c": 6.74, "beta": 102.5}, "sites": [["Cu", "2a", 0, 0, 0], ["Te", "2b", 0, 0.898, 0.5], ["Cl", "4c", 0.1976, 0.0491, 0.7916], ["Cl", "4c", 0.2082, 0.7619, 0.6946], ["Cl", "4c", 0.2465, 0.9219, 0.2536]]}}, "notes_on_the_results": {"notes": ["DFT reaches this structure both by itself and after a learned potential has taken the relaxation's first steps. No distortion of lower symmetry was looked for, except any that an order of spins or orbitals brings, so the crystal may be unstable against one.", "The lowest orders that were compared lie within 1 meV per magnetic atom of each other, so in this method the crystal would order only below about 10 K, if at all, unless other pairs of spins couple more strongly.", "The strongest bonds, judged by their lengths, form chains, and the shortest contact between those is Cu–Cl at 3.36 Å.", "The magnetic order is undecided, since the lowest states are too close to rank with confidence.", "The gap depends on the order: in r²SCAN+rVV10 and on the same k-points, another state, with a net moment of 1.0 μB per formula unit, has a gap that is 0.11 eV narrower."]}, "run_times": {"relaxation_and_ground_state": ["The learned potential PET-MAD, first guess at the structure, which DFT may not use (8 atoms): 10 s on 4 vCPUs (AMD EPYC).", "r²SCAN+rVV10 single point, 7 runs (8 atoms): from 14 s (100 k-points, light settings) to 26 s (36 k-points, spin-polarised) on 4 vCPUs (Intel Xeon), summing to 2.7 min.", "r²SCAN+rVV10 single point, 15 runs (spin-polarised): from 6 s (16 atoms, 48 k-points, light settings) to 37 s (16 atoms, 64 k-points, light settings) on 16 vCPUs, summing to 4.0 min.", "r²SCAN+rVV10 relaxation, 6 runs (spin-polarised): from 8 s (8 atoms, 45 k-points, 2 steps) to 56 s (16 atoms, 90 k-points, 2 steps) on 16 vCPUs, summing to 2.3 min.", "r²SCAN+rVV10 single point with band energies, 4 runs (16 atoms, spin-polarised): from 25 s (90 k-points, bands at 47 k-points) to 2.1 min (90 k-points, bands at 188 k-points) on 16 vCPUs, summing to 3.8 min.", "r²SCAN+rVV10+SOC single point with band energies (16 atoms, 32 k-points, bands at 14 k-points): 18 s on 16 vCPUs (AMD EPYC).", "Together these used 3.0 vCPU-hours."]}}